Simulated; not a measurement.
{"formula": "Ba2In3Sn", "space_group": "Cm", "property": "Bader charges", "method": {"name": "r²SCAN, with Bader's analysis of the density", "program": "our DFT code", "known_error": "In our tests on over 100 crystals, our DFT code's and VASP's mean charges of an element differed by 0.01 e in the median, and by about 0.3 e at most, in perchlorates, where our DFT code's match a calculation with all the electrons."}, "notes": ["Sites are numbered by element in the order of the structure's list, and are given only where an element's atoms differ by 0.05 e or more.", "A Bader charge is not an oxidation state: in a salt it's usually smaller, and in an alloy it also counts how the atoms share the space.", "Our own script averages the atoms' charges, and gives any maximum of the density on a bond between two like atoms of a non-metal or metalloid to those atoms.", "Electrons between the atoms, as in an electride, count as an atom's unless the density has a maximum there.", "The values leave out spin–orbit coupling."], "values": {"mean_charges_e": {"Ba": 1.18, "In": -0.49, "Sn": -0.89}, "charges_of_unlike_sites_e": {"In1": -0.64, "In2": -0.39, "In3": -0.44}, "mean_basin_volumes_Å3": {"Ba": 30.4, "In": 33.4, "Sn": 38.9}}, "structure": {"cell": {"a": 12.363, "b": 4.962, "c": 8.301, "beta": 128.23}, "sites": [["Ba", "2a", 0, 0, 0], ["Ba", "2a", 0.113, 0, 0.6381], ["In", "2a", 0.3733, 0, 0.575], ["In", "2a", 0.41, 0, 0.2499], ["In", "2a", 0.7105, 0, 0.3999], ["Sn", "2a", 0.7371, 0, 0.0593]], "relaxed_in": "r²SCAN", "starting_structure": "a calculated one from the Alexandria database"}, "ground_state": {"method": "r²SCAN", "program": "our DFT code", "energy_above_hull_meV_per_atom": 43, "magnetic_order": "none"}, "run_times": {"this_property": ["Our DFT code, r²SCAN single point with Bader charges (6 atoms, 450 k-points): 44 s on 4 vCPUs (AMD EPYC)."]}}